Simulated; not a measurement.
{"formula": "C14H16F3NO2", "space_group": "P-1", "property": "orbital make-up of the electronic states", "method": {"name": "r²SCAN+rVV10, with Löwdin's projections of the states", "program": "our DFT code", "known_error": "In our tests on 61 crystals, our DFT code and VASP agreed within 0.05 eV on a centre and 1 point on a share nine times in ten, but another choice of orbitals often changes a share by 10 to 60% of itself, and typically moves a centre by 0.1 eV, or by 0.3 for an early metal's d and 0.7 for a metal's p."}, "notes": ["Our DFT code projects the states on free atoms' orbitals, made orthogonal by Löwdin's method, and our own script averages over energy, so counts and shares are approximate.", "A shell's centre is the mean energy of the middle 80% of its filled states, over all its element's atoms, and its marks are the means around their 10% and 90% points. Its count includes its share of the bonds, so a formally empty shell has one too.", "Energies are from the valence-band top, and states are counted down to −12 eV. A shell may have gaps between its marks, so its centre is a mean and needn't be a level. Weight in a distant band can pull a mark far out, and the centre too.", "The shares of the highest filled and the lowest empty state are means over any states that are degenerate with them. Those within 0.3 eV can differ, since a flatter band nearby can outweigh that state.", "The rest of the states lies in shells that aren't named, such as most elements' outer s, or in no orbital, as between the atoms.", "The remaining notes are on the crystal's structure and ground state.", "In a crystal of molecules, the gap in r²SCAN+rVV10 was typically 35 to 45% narrower than by G₀W₀ in our tests."], "caution": "Some of these results are doubtful; see the notes after them.", "values": {"filled_shells": {"C 2p": {"electrons_per_atom": 2.7, "centre_eV": -4.58, "lower_mark_eV": -9.2, "upper_mark_eV": -0.7}, "H 1s": {"electrons_per_atom": 0.7, "centre_eV": -5.27, "lower_mark_eV": -9.9, "upper_mark_eV": -2.5}, "O 2p": {"electrons_per_atom": 4.7, "centre_eV": -2.65, "lower_mark_eV": -6.4, "upper_mark_eV": -0.6}, "N 2p": {"electrons_per_atom": 3.7, "centre_eV": -6.85, "lower_mark_eV": -10.3, "upper_mark_eV": -3.0}, "F 2p": {"electrons_per_atom": 5.1, "centre_eV": -5.74, "lower_mark_eV": -9.2, "upper_mark_eV": -4.0}}, "shares_within_0.3_eV_of_the_valence_band_top_percent": {"C 2p": 85, "H 1s": 8, "O 2p": 5, "the rest": 1}, "shares_within_0.3_eV_of_the_conduction_band_bottom_percent": {"C 2p": 88, "H 1s": 3, "the rest": 9}, "shares_of_the_highest_filled_state_percent": {"C 2p": 85, "H 1s": 9, "O 2p": 5, "the rest": 1}, "shares_of_the_lowest_empty_state_percent": {"C 2p": 87, "H 1s": 3, "the rest": 9}}, "structure": {"cell": {"a": 6.294, "b": 9.209, "c": 12.472, "alpha": 106.35, "beta": 99.97, "gamma": 107.68}, "sites": [["C", "2i", 0.0087, 0.3171, 0.4565], ["C", "2i", 0.1056, 0.6552, 0.9526], ["C", "2i", 0.1298, 0.7416, 0.4616], ["C", "2i", 0.2572, 0.1507, 0.8746], ["C", "2i", 0.2695, 0.1118, 0.7603], ["C", "2i", 0.3023, 0.1786, 0.245], ["C", "2i", 0.3131, 0.7714, 0.1673], ["C", "2i", 0.323, 0.7321, 0.0521], ["C", "2i", 0.3804, 0.135, 0.1359], ["C", "2i", 0.4384, 0.4706, 0.2721], ["C", "2i", 0.4363, 0.2713, 0.089], ["C", "2i", 0.4581, 0.2298, 0.9686], ["C", "2i", 0.4628, 0.4223, 0.1519], ["C", "2i", 0.4862, 0.1517, 0.7396], ["H", "2i", 0.0489, 0.3683, 0.0169], ["H", "2i", 0.0961, 0.5408, 0.8913], ["H", "2i", 0.0998, 0.7344, 0.9018], ["H", "2i", 0.0892, 0.1216, 0.8921], ["H", "2i", 0.1123, 0.0522, 0.6881], ["H", "2i", 0.125, 0.1762, 0.2256], ["H", "2i", 0.1446, 0.7414, 0.1842], ["H", "2i", 0.2432, 0.0262, 0.0691], ["H", "2i", 0.271, 0.4833, 0.273], ["H", "2i", 0.3118, 0.0969, 0.2927], ["H", "2i", 0.3895, 0.3664, 0.3983], ["H", "2i", 0.3767, 0.6458, 0.6502], ["H", "2i", 0.4254, 0.4138, 0.6705], ["H", "2i", 0.5008, 0.5183, 0.1156], ["H", "2i", 0.5019, 0.8767, 0.349], ["H", "2i", 0.5317, 0.1005, 0.1528], ["O", "2i", 0.1017, 0.6658, 0.6289], ["O", "2i", 0.2178, 0.3356, 0.4864], ["N", "2i", 0.4525, 0.3471, 0.3252], ["F", "2i", 0.0143, 0.6603, 0.3482], ["F", "2i", 0.1707, 0.9012, 0.4812], ["F", "2i", 0.3383, 0.7269, 0.4781]], "relaxed_in": "r²SCAN+rVV10", "starting_structure": "a measured one from the Crystallography Open Database"}, "ground_state": {"method": "r²SCAN+rVV10", "program": "our DFT code", "energy_above_hull_meV_per_atom": 210, "magnetic_order": "none"}, "notes_on_the_results": {"notes": ["What a shell has below the lowest energy that is counted, as in the 2s bands of N, O and F, is left out, so its count can be short. That limit may run through a band here, so the marks and centres of N 2p may depend on it.", "The remaining notes are on the crystal's structure and ground state.", "Its volume ends 6% smaller than in the measured structure from which it began. The calculation leaves out thermal and zero-point expansion."]}, "run_times": {"this_property": ["Our DFT code, r²SCAN+rVV10 single point with density of states (72 atoms, 45 k-points, 350-point k-mesh for the density of states): 3.3 min on 16 vCPUs (Intel Xeon)."]}}